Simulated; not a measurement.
{"formula": "Ba2InHfO6", "space_group": "Fm-3m", "property": "plasma frequency and Fermi velocity", "method": {"name": "r²SCAN", "program": "The DFT code and BoltzTraP2 26.3.1", "known_error": "In our tests on 28 metals, its plasma frequencies missed the measured ones by 13% in the median and were mostly too high, most of all in the magnets Fe and FeSn, at 1.7 and 2.6 times the measured."}, "notes": ["BoltzTraP2 interpolated the bands from 816 irreducible k-points. The sums over the Fermi surface are at 300 K, without spin–orbit coupling. The plasma frequency is Drude's, unscreened. All electrons are taken to have one mean free path λ, which isn't calculated. Correlations that make electrons heavier are left out.", "These are the figures of the magnetic order that is given, and can change much with that order.", "The remaining notes are on the crystal's structure and ground state.", "r²SCAN can give a metal moments that are too large, or that the real one lacks, and can choose the wrong order."], "caution": "The crystal's structure or ground state is in some doubt; see the notes after the results.", "values": {"plasma_frequency_eV": 2.08, "rms_fermi_velocity_1e5_m_per_s": 2.1, "resistivity_times_mean_free_path_1e-16_ohm_m2": 25.3, "spin_polarisation_of_current_percent": -100}, "structure": {"cell": {"a": 8.423}, "sites": [["Ba", "8c", 0.25, 0.25, 0.25], ["In", "4a", 0, 0, 0], ["Hf", "4b", 0.5, 0.5, 0.5], ["O", "24e", 0.2547, 0, 0]], "relaxed_in": "r²SCAN", "starting_structure": "a calculated one from the Alexandria database"}, "ground_state": {"method": "r²SCAN", "program": "dft", "energy_above_hull_meV_per_atom": 67, "magnetic_order": "ferromagnetic"}, "notes_on_the_results": {"notes": ["The mean plasma frequency is 0.03 eV for the majority spin and 2.08 eV for the minority spin, which add in squares. In these sums the two spins have 0.00 and 0.56 states per eV and atom. With one relaxation time, the current's spin polarisation is 100%, in favour of the minority spin.", "The remaining notes are on the crystal's structure and ground state.", "The crystal's carriers and moments are those of holes in its anions' p bands. A functional without exact exchange spreads such holes too far, and so can a hybrid on the same symmetric structure. A real crystal would probably trap them, on single anions or in bonds between two, and not be a magnetic metal."]}, "run_times": {"this_property": ["r²SCAN single point with band energies, 9 runs (10 atoms, 9×9×9 k-mesh, spin-polarised): from 8 s (bands at 145 k-points) to 42 s (bands at 320 k-points) on 16 vCPUs, summing to 3.5 min.", "BoltzTraP2, band interpolation and Boltzmann transport, 5 runs (10 atoms, 12 bands): from 5 s (29 irreducible k-points) to 16 s (816 irreducible k-points) on 4 vCPUs, summing to 39 s.", "Together these used 58 vCPU-minutes."]}}